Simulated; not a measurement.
{"formula": "C20H28CoN4O12", "space_group": "P-1", "property": "magnetic ground state among collinear orders", "method": {"name": "r²SCAN+rVV10", "program": "dft", "known_error": "On insulators without a U in our tests, it told rightly whether a magnet has a net moment or is an antiferromagnet in 124 of 135, missed measured ordered moments by 0.4 μB on average, and gave an order to 9 of 22 that really have none. Its competing phases and elements may have used any of our builds. Put on one zero, their energies agreed within 0.13 meV per atom in nine of ten, but about one magnetic run in fifty ended in another state."}, "notes": ["The moments are spins alone, and a site's is that within a sphere whose radius is about 0.4 of its atom's shortest bond.", "A label such as N1 counts that element's sites, in the structure's order.", "Without a U, the gap in r²SCAN+rVV10 of a compound with moments on an open d shell can be several times too narrow."], "caution": "Some of these results are doubtful; see the notes after them.", "values": {"magnetic_order": "ferromagnetic", "kind_of_order_is_decided_in_this_method": false, "net_moment_μB_per_formula_unit": 3.0, "magnetisation_T": 0.062, "site_moments_μB": {"N1": 0.03, "Co": 2.61}}, "structure": {"cell": {"a": 6.444, "b": 9.716, "c": 10.386, "alpha": 104.73, "beta": 101.72, "gamma": 109.04}, "sites": [["N", "2i", 0.0122, 0.7793, 0.922], ["N", "2i", 0.0977, 0.7827, 0.2999], ["H", "2i", 0.0702, 0.8815, 0.3277], ["H", "2i", 0.197, 0.0948, 0.2712], ["H", "2i", 0.256, 0.7863, 0.3463], ["H", "2i", 0.2518, 0.1879, 0.8909], ["H", "2i", 0.3126, 0.4039, 0.5213], ["H", "2i", 0.2719, 0.0286, 0.8351], ["H", "2i", 0.2968, 0.1599, 0.5316], ["H", "2i", 0.3325, 0.5977, 0.2536], ["H", "2i", 0.3393, 0.3369, 0.1734], ["H", "2i", 0.3663, 0.8733, 0.0138], ["H", "2i", 0.3784, 0.0799, 0.6319], ["H", "2i", 0.4032, 0.6196, 0.9486], ["H", "2i", 0.405, 0.6853, 0.6258], ["H", "2i", 0.4129, 0.0768, 0.2288], ["Co", "1a", 0, 0, 0], ["C", "2i", 0.041, 0.4916, 0.8373], ["C", "2i", 0.0519, 0.658, 0.5592], ["C", "2i", 0.0745, 0.3429, 0.7971], ["C", "2i", 0.1062, 0.8265, 0.6251], ["C", "2i", 0.1718, 0.4968, 0.1961], ["C", "2i", 0.1775, 0.3513, 0.1508], ["C", "2i", 0.1765, 0.4468, 0.5123], ["C", "2i", 0.2158, 0.7667, 0.9549], ["C", "2i", 0.228, 0.6036, 0.5709], ["C", "2i", 0.2373, 0.6263, 0.9165], ["O", "2i", 0.0533, 0.1257, 0.3939], ["O", "2i", 0.2491, 0.095, 0.9156], ["O", "2i", 0.2631, 0.3423, 0.8549], ["O", "2i", 0.2561, 0.0707, 0.1924], ["O", "2i", 0.3129, 0.9161, 0.7004], ["O", "2i", 0.4339, 0.161, 0.5931]], "relaxed_in": "r²SCAN+rVV10", "starting_structure": "a measured one from the Crystallography Open Database"}, "ground_state": {"method": "r²SCAN+rVV10", "program": "dft", "energy_above_hull_meV_per_atom": 133}, "notes_on_the_results": {"notes": ["The lowest orders that were compared lie within 1 meV per magnetic atom of each other, so in this method the crystal would order only below about 10 K, if at all, unless other pairs of spins couple more strongly.", "Its volume ends 7% smaller than in the measured structure from which it began. The calculation leaves out thermal and zero-point expansion.", "The magnetic order is undecided, since the lowest states are too close to rank with confidence. One of them has opposed spins and no net moment, and the values are for another.", "This is the lowest state found from nine collinear starts. With the full k-points, and relaxed only where that promised a gain, the best other state, in which the share of Co–Co pairs that are opposed is all at 6.44 Å, all at 9.72 Å and none at 10.39 Å, lies within 0.1 meV per Co of it.", "Other spin states of Co were relaxed from the one that is given, of a net 3 μB per Co, with any net moment held. They kept its symmetry, so another distortion could lower them. The state of 1 μB lies 183 meV per Co higher."]}}